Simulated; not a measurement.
{"material": "amorphous SiO₂/largely crystalline HfO₂ with an oxide layer of 75% Zr and 25% Pm", "family": "dipole layers between amorphous silica and largely crystalline hafnia", "design": {"dopant": "Zr", "codopant": "Pm", "share": 25}, "added_cations_1e14_per_cm2": {"Pm": 1.81, "Zr": 5.44}, "method": "Learned potentials made this structure. NEP89 quenched the two films, and PET-MAD relaxed them, and then, with every mass set to 25 u, melted the middle of the stack at 5000 K, held it at 3200 K for 4.5 ps, cooled it to 1400 K in 9 ps and then to 100 K, and relaxed it. r²SCAN in our DFT code at 500 eV (PAW, Γ point, dipole correction) then relaxed it for up to 12 steps, towards 0.12 eV/Å. Atoms tagged 0 stayed where the potentials put them, and those tagged 2 moved as one body. The undoped stacks' and crystalline oxides' values were calculated beforehand in our DFT code, with the same PAW files. A threshold shift is the vacuum step of a blank, which is the same stack with a layer of HfO₂, less this stack's. The learned potential is poor for open 4f shells, so it melted La in place of Pm, and only the DFT relaxation tells the two apart. There Pm is trivalent, with its 4f electrons held in the core, so their levels are left out of the gap.", "check_against_measurements": "This method missed its check: for six elements, differences between mean shifts were 0.32 V off, where 0.25 was allowed and predicting no change gives 0.44. That supports a large change's direction, and not its size. The other quantities are unchecked. No measured shift was compared for Pm. No measured shift was compared for Zr.", "limits": "There is no silicon channel, gate metal or fixed charge, and the layer was put at the interface by hand. The potentials have no explicit long-range electrostatics. PET-MAD's energies favour large dipoles more than r²SCAN's do, so it probably exaggerates differences between layers. The slab's free faces can set its gap. The melt's height is fixed by an assumed volume for each oxide, which the added thickness mostly repeats.", "note": "This is one small glass. Its step scatters from glass to glass by 0.6 to 1.2 V, depending on the layer, so only the mean of many is a prediction. A state's shares are as our DFT code divides it among the atoms, and another division would give other shares.", "caution": "Some of these results are doubtful; see the notes after them.", "zero_of_the_shifts": "The blank only adds HfO₂ to HfO₂, which should shift nothing, yet its vacuum step lies 0.26 ± 0.05 V from that of the stack with no layer, for an unknown cause. So the zero of these shifts is unsure by about that much, and those from the blank were mostly more negative than the measured ones. This layer's mean shift is negative from the blank and positive from the stack with no layer, so the calculation doesn't show which way it moves a threshold.", "threshold_shift_of_all_cells_V": {"mean": -0.224, "standard_error": 0.069, "cells": 126, "mean_from_the_stack_with_no_layer": 0.037}, "r2SCAN": {"vacuum_step_hafnia_less_silica_eV": -0.554, "slab_gap_eV": 4.369, "highest_filled_state_shares": {"Si": 0.01, "O": 0.94, "Hf": 0.01, "Zr": 0.03, "Pm": 0.01}, "lowest_empty_state_shares": {"Si": 0.13, "O": 0.6, "Hf": 0.01, "Zr": 0.02, "Pm": 0.24}, "threshold_shift_V": -1.848, "largest_force_left_eV_per_angstrom": 0.084, "dopants": {"Pm": {"effective_coordination_number": 3.83, "oxygen_bond_angstrom": 2.29, "share_of_its_oxygens_on_Si": 0.86, "share_of_its_oxygens_on_Hf": 0.0}, "Zr": {"effective_coordination_number": 5.18, "oxygen_bond_angstrom": 2.078, "share_of_its_oxygens_on_Si": 0.29, "share_of_its_oxygens_on_Hf": 0.58}}, "Si_O_Si_bridges": 40, "oxygens_on_one_Si": 16, "O_O_bonds": 0}, "structure_from_the_learned_potentials": {"cell_angstrom": [10.5, 10.5, 29.0], "elements": "Si O O O O O Si Si Si O O Si O O O O Si O Si O O Si Si O O O Si O O Si O O Si Si O Si O Si O O Si Si Si O O O O O Si O O O O O O O O O Si O O O Si O Si O Si O O O Si O Hf Hf Hf O O O O O O O O O O O O Hf Hf Hf O O Hf Hf Hf O Hf Hf O Hf Hf O O O O O Hf O O O Hf Hf O Hf O O O Hf O Hf O O O O O O O O Hf O O O O O O Hf Hf Hf O Hf O O O O O O O Zr O Zr O Pm Pm Zr O O O O O O O Zr Zr O Zr O O", "tags": "11100010111010010101100000010100011110001100100101010010101101101001010122221122211221111112112221212121112211112111221221111222221221212221112211111111111111111111111", "positions_angstrom": [[2.225, 4.335, 10.919], [8.731, 5.346, 9.795], [4.311, 0.221, 9.624], [1.648, 9.165, 5.476], [3.771, 7.743, 5.098], [7.476, 1.032, 5.739], [3.498, 1.851, 15.049], [8.667, 5.42, 8.152], [7.692, 5.841, 11.105], [2.221, 5.382, 13.774], [7.646, 10.485, 13.941], [5.131, 8.196, 5.885], [1.685, 10.036, 14.49], [7.151, 5.95, 8.032], [3.136, 3.356, 7.041], [7.711, 2.585, 15.073], [9.757, 3.975, 6.13], [8.616, 6.686, 12.11], [4.71, 3.02, 7.013], [1.856, 2.148, 14.312], [1.934, 4.209, 9.297], [0.182, 9.459, 6.092], [2.316, 7.725, 5.794], [6.136, 0.165, 7.761], [9.752, 8.157, 5.755], [8.655, 4.036, 7.318], [6.038, 0.501, 6.202], [2.094, 9.799, 10.742], [9.465, 2.635, 5.324], [2.751, 6.465, 12.699], [4.958, 1.707, 6.075], [1.26, 6.576, 5.375], [10.224, 6.617, 5.94], [3.643, 9.43, 10.371], [4.105, 3.317, 14.862], [0.902, 0.817, 14.012], [0.746, 7.325, 18.183], [5.891, 5.716, 7.043], [1.317, 1.88, 8.343], [0.708, 3.971, 6.847], [5.57, 1.142, 9.036], [8.405, 1.446, 14.14], [0.189, 0.71, 8.502], [9.818, 6.382, 7.511], [6.344, 6.828, 10.895], [0.458, 9.828, 7.668], [9.933, 0.17, 5.376], [6.712, 1.428, 10.116], [9.016, 1.282, 6.092], [3.515, 3.638, 11.566], [6.062, 6.858, 5.869], [10.342, 0.549, 10.052], [9.345, 1.273, 7.713], [4.539, 5.926, 7.935], [3.564, 7.966, 9.649], [2.402, 7.455, 7.404], [0.824, 3.849, 11.706], [9.585, 5.311, 5.202], [0.627, 10.236, 11.283], [2.325, 5.969, 11.218], [4.741, 8.423, 7.456], [4.601, 8.968, 11.604], [2.389, 8.569, 14.639], [5.104, 2.772, 8.558], [5.467, 7.644, 12.023], [5.697, 9.625, 5.379], [1.774, 3.389, 7.912], [9.954, 1.085, 14.675], [5.662, 4.224, 6.444], [8.529, 2.058, 12.641], [3.788, 7.325, 8.211], [4.438, 6.556, 12.795], [4.429, 4.47, 23.462], [7.929, 9.723, 23.48], [6.179, 1.806, 22.365], [7.929, 0.691, 22.088], [2.658, 7.375, 20.112], [2.938, 1.206, 16.393], [6.18, 8.428, 23.85], [4.43, 3.217, 21.877], [7.933, 8.472, 21.895], [6.218, 0.343, 16.374], [8.927, 9.27, 17.731], [6.177, 5.618, 23.895], [6.176, 0.372, 23.901], [8.524, 4.137, 17.782], [6.21, 1.991, 20.213], [5.941, 6.09, 18.659], [4.376, 8.765, 19.76], [4.596, 3.328, 19.798], [6.069, 7.364, 20.307], [4.429, 0.69, 22.08], [10.155, 8.129, 16.494], [0.945, 3.941, 13.688], [4.428, 9.725, 23.477], [0.928, 0.691, 22.081], [0.929, 4.472, 23.468], [8.0, 3.163, 19.617], [4.431, 8.47, 21.894], [6.012, 0.751, 18.259], [7.927, 4.47, 23.466], [4.009, 5.027, 18.951], [2.679, 0.374, 23.898], [7.97, 1.531, 18.304], [6.408, 9.722, 19.538], [4.441, 0.874, 14.149], [2.68, 7.06, 22.374], [9.675, 3.178, 23.841], [9.685, 1.953, 20.216], [9.407, 6.29, 16.525], [0.805, 3.289, 19.752], [1.003, 8.679, 19.782], [9.682, 8.431, 23.851], [8.038, 8.515, 19.734], [9.59, 4.447, 20.074], [3.991, 8.556, 14.853], [7.93, 5.946, 22.082], [9.678, 1.809, 22.369], [6.344, 8.058, 15.745], [9.68, 7.062, 22.376], [2.681, 5.619, 23.895], [4.278, 10.106, 18.24], [1.209, 4.835, 18.534], [9.704, 9.818, 20.097], [2.609, 9.964, 20.045], [2.68, 3.179, 23.833], [0.924, 3.218, 21.884], [9.68, 0.374, 23.902], [2.679, 1.808, 22.364], [7.928, 3.219, 21.88], [2.676, 2.336, 20.11], [9.679, 5.619, 23.896], [0.93, 5.943, 22.081], [4.505, 2.141, 18.244], [0.929, 8.469, 21.894], [9.765, 0.549, 18.539], [0.929, 9.725, 23.476], [6.18, 7.061, 22.374], [6.178, 3.176, 23.834], [2.648, 0.84, 18.349], [9.772, 7.26, 20.251], [7.859, 6.847, 18.631], [4.43, 5.944, 22.077], [2.679, 8.431, 23.848], [10.039, 9.194, 11.791], [0.793, 1.958, 18.253], [6.489, 8.279, 13.098], [9.708, 5.83, 18.589], [9.523, 8.369, 14.635], [5.3, 6.47, 15.353], [6.569, 5.142, 14.346], [5.43, 3.434, 13.042], [8.54, 2.661, 10.585], [2.7, 6.284, 17.945], [3.566, 5.932, 16.254], [7.169, 4.371, 11.51], [9.814, 4.345, 14.58], [6.387, 4.445, 19.721], [1.586, 7.887, 15.848], [2.14, 7.885, 13.149], [6.363, 5.469, 16.803], [8.088, 4.549, 15.749], [8.598, 8.5, 13.012], [0.807, 0.884, 12.4], [5.773, 9.776, 14.853], [4.457, 7.462, 18.213], [1.008, 9.953, 18.044]]}, "structure_after_r2SCAN": {"cell_angstrom": [10.5, 10.5, 29.0], "elements": "Si O O O O O Si Si Si O O Si O O O O Si O Si O O Si Si O O O Si O O Si O O Si Si O Si O Si O O Si Si Si O O O O O Si O O O O O O O O O Si O O O Si O Si O Si O O O Si O Hf Hf Hf O O O O O O O O O O O O Hf Hf Hf O O Hf Hf Hf O Hf Hf O Hf Hf O O O O O Hf O O O Hf Hf O Hf O O O Hf O Hf O O O O O O O O Hf O O O O O O Hf Hf Hf O Hf O O O O O O O Zr O Zr O Pm Pm Zr O O O O O O O Zr Zr O Zr O O", "tags": "11100010111010010101100000010100011110001100100101010010101101101001010122221122211221111112112221212121112211112111221221111222221221212221112211111111111111111111111", "positions_angstrom": [[2.455, 4.236, 10.909], [8.777, 5.241, 9.771], [4.36, 0.246, 9.628], [1.648, 9.165, 5.476], [3.771, 7.743, 5.098], [7.476, 1.032, 5.739], [3.776, 1.712, 14.984], [8.667, 5.42, 8.152], [7.775, 5.737, 11.099], [2.488, 5.395, 13.716], [7.918, 10.292, 13.852], [5.131, 8.196, 5.885], [1.872, 9.92, 14.407], [7.151, 5.95, 8.032], [3.136, 3.356, 7.041], [7.932, 2.378, 15.008], [9.757, 3.975, 6.13], [8.731, 6.545, 12.099], [4.71, 3.02, 7.013], [2.113, 1.967, 14.331], [2.023, 4.149, 9.308], [0.182, 9.459, 6.092], [2.316, 7.725, 5.794], [6.136, 0.165, 7.761], [9.752, 8.157, 5.755], [8.655, 4.036, 7.318], [6.038, 0.501, 6.202], [2.182, 9.811, 10.689], [9.465, 2.635, 5.324], [2.998, 6.42, 12.589], [4.958, 1.707, 6.075], [1.26, 6.576, 5.375], [10.224, 6.617, 5.94], [3.731, 9.428, 10.356], [4.217, 3.246, 14.814], [1.101, 0.712, 13.97], [1.259, 6.892, 18.068], [5.891, 5.716, 7.043], [1.317, 1.88, 8.343], [0.708, 3.971, 6.847], [5.603, 1.161, 9.032], [8.627, 1.266, 14.054], [0.189, 0.71, 8.502], [9.818, 6.382, 7.511], [6.492, 6.762, 10.799], [0.458, 9.828, 7.668], [9.933, 0.17, 5.376], [6.778, 1.442, 10.073], [9.016, 1.282, 6.092], [3.761, 3.539, 11.539], [6.062, 6.858, 5.869], [10.378, 0.537, 10.059], [9.345, 1.273, 7.713], [4.539, 5.926, 7.935], [3.586, 7.968, 9.641], [2.402, 7.455, 7.404], [1.112, 3.754, 11.765], [9.585, 5.311, 5.202], [0.725, 10.22, 11.257], [2.581, 5.871, 11.131], [4.741, 8.423, 7.456], [4.78, 8.947, 11.504], [2.621, 8.481, 14.469], [5.104, 2.772, 8.558], [5.645, 7.62, 11.922], [5.697, 9.625, 5.379], [1.774, 3.389, 7.912], [10.157, 0.946, 14.633], [5.662, 4.224, 6.444], [8.669, 1.886, 12.559], [3.788, 7.325, 8.211], [4.663, 6.529, 12.699], [4.968, 3.995, 23.392], [8.468, 9.248, 23.41], [6.717, 1.331, 22.295], [8.468, 0.216, 22.018], [3.172, 6.898, 20.039], [3.381, 0.933, 16.314], [6.719, 7.953, 23.779], [4.969, 2.742, 21.807], [8.471, 7.997, 21.825], [6.629, 0.094, 16.254], [9.392, 8.841, 17.736], [6.715, 5.142, 23.825], [6.714, -0.104, 23.831], [8.92, 3.748, 17.683], [6.74, 1.518, 20.132], [6.466, 5.638, 18.658], [4.925, 8.341, 19.681], [5.127, 2.853, 19.741], [6.608, 6.924, 20.252], [4.968, 0.215, 22.01], [10.528, 7.729, 16.396], [1.352, 3.836, 13.72], [4.967, 9.249, 23.407], [1.467, 0.216, 22.011], [1.467, 3.996, 23.397], [8.511, 2.71, 19.534], [4.97, 7.994, 21.824], [6.532, 0.319, 18.168], [8.466, 3.995, 23.396], [4.553, 4.552, 18.901], [3.218, -0.101, 23.828], [8.504, 1.089, 18.223], [6.922, 9.266, 19.448], [4.81, 0.893, 14.013], [3.219, 6.585, 22.304], [10.214, 2.703, 23.77], [10.208, 1.493, 20.153], [9.842, 5.881, 16.456], [1.323, 2.825, 19.696], [1.516, 8.227, 19.705], [10.221, 7.955, 23.781], [8.564, 8.073, 19.672], [10.097, 3.976, 19.958], [4.197, 8.553, 14.737], [8.468, 5.47, 22.012], [10.217, 1.334, 22.299], [6.605, 7.848, 15.551], [10.219, 6.586, 22.305], [3.219, 5.144, 23.825], [4.796, 9.674, 18.135], [1.714, 4.378, 18.502], [10.243, 9.362, 20.062], [3.144, 9.491, 19.954], [3.219, 2.703, 23.763], [1.463, 2.743, 21.813], [10.219, -0.102, 23.832], [3.218, 1.332, 22.294], [8.467, 2.743, 21.81], [3.205, 1.855, 20.03], [10.217, 5.143, 23.825], [1.469, 5.468, 22.011], [5.039, 1.702, 18.168], [1.468, 7.994, 21.823], [10.288, 0.11, 18.506], [1.468, 9.25, 23.406], [6.718, 6.586, 22.304], [6.716, 2.701, 23.764], [3.171, 0.409, 18.265], [10.318, 6.791, 20.167], [8.383, 6.398, 18.593], [4.969, 5.468, 22.006], [3.218, 7.956, 23.777], [10.205, 9.122, 11.784], [1.297, 1.53, 18.189], [6.694, 8.263, 12.951], [10.22, 5.388, 18.502], [9.692, 8.13, 14.654], [5.616, 6.183, 15.359], [6.747, 4.872, 14.269], [5.602, 3.239, 13.032], [8.559, 2.618, 10.587], [3.186, 5.823, 18.034], [3.857, 5.729, 16.232], [7.241, 4.262, 11.489], [10.137, 4.074, 14.495], [6.907, 3.976, 19.686], [1.825, 7.667, 15.575], [2.398, 7.869, 12.948], [6.785, 5.215, 16.729], [8.434, 4.258, 15.702], [8.802, 8.365, 13.016], [0.969, 0.854, 12.37], [6.019, 9.592, 14.74], [5.008, 7.013, 18.181], [1.515, 9.529, 17.993]]}, "notes_on_the_results": {"known_limit": "Where our DFT code holds a lanthanide's 4f shell in the core, it uses pslibrary's PAW files with an added f projector. That projector was set by agreement with VASP, so a repeat in VASP isn't wholly independent. "}, "run_times": ["melt and quench of 2 cells with the learned potential PET-MAD, 64 runs (167 atoms): 2,367 to 5,759 s each on 4 vCPUs (AMD EPYC, Intel Xeon).", "r²SCAN relaxation in our DFT code, 127 runs (167 atoms): 127 to 958 s each on 16 vCPUs (AMD EPYC, Intel Xeon).", "HSE06 single point in our DFT code, 4 runs (167 atoms): 510 to 1,216 s each on 16 vCPUs (AMD EPYC, Intel Xeon)."]}